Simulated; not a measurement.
{"formula": "Ba2IrSi", "space_group": "R3m", "property": "Mössbauer parameters", "of": {"nucleus": "193Ir"}, "method": {"name": "r²SCAN+rVV10", "program": "dft", "known_error": "These runs use's own PAW data, which differ from the ground state's."}, "notes": ["Spin–orbit coupling is left out, which can move the gradients at and beside Ir. In our tests it moved some heavy elements' by next to nothing, and Bi's in Bi₂Se₃ by over half."], "structure": {"cell": {"a": 4.207, "c": 27.007}, "sites": [["Ba", "3a", 0, 0, 0], ["Ba", "3a", 0, 0, 0.1677], ["Ir", "3a", 0, 0, 0.4171], ["Si", "3a", 0, 0, 0.7505]], "relaxed_in": "r²SCAN+rVV10", "starting_structure": "a calculated one from the Alexandria database"}, "values": {"sites": {"Ir": {"isomer_shift_mm_per_s": 1.21, "quadrupole_splitting_mm_per_s": 3.79, "Vzz_1e21_V_per_m2": 24.5, "asymmetry": 0, "Vzz_axis": "along c"}}}, "ground_state": {"method": "r²SCAN+rVV10", "program": "dft", "energy_above_hull_meV_per_atom": 79, "magnetic_order": "none"}, "notes_on_the_results": {"notes": ["The parameters are for atoms at rest. Velocities are for the γ ray of 73 keV. The splitting has the sign of eQVzz, for the ground level's tabulated quadrupole moment Q of +751 mb (Stone, IAEA, INDC(NDS)-0833, 2021).", "By Löwdin's projections in the DFT code, Ir's d orbitals hold 8.13 electrons, and dxy + dx²−y² − (dxz + dyz)/2 − dz² is −0.09, with z along the axis of Vzz. These counts move charge from anions to cations, so they compare only between sites with like neighbours, and to about 0.03 electron. A positive imbalance makes Vzz more positive, but uneven p orbitals, which aren't counted, often outweigh it.", "The isomer shift is against Ir metal, from the density at the nucleus by a straight line that is fitted to the measured shifts of 7 sites. So few sites make the known error itself unsure, and five of them are complex ions, which we calculated in salts of our own choice."]}, "run_times": {"this_property": ["r²SCAN+rVV10 single point with electric field gradients (4 atoms, 10,584 k-points): 5.5 min on 4 vCPUs (Intel Xeon).", "r²SCAN+rVV10 single point with electric field gradients on a coarser k-mesh as a check (4 atoms, 3,267 k-points): 65 s on 4 vCPUs (Intel Xeon).", "r²SCAN+rVV10 single point (4 atoms, 2,000 k-points): 11 s on 16 vCPUs (AMD EPYC).", "Together these used 29 vCPU-minutes."]}}